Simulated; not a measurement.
{"formula": "NaCeSn2Cl8", "space_group": "P-1", "property": "refractive index and optical absorption", "method": {"name": "r²SCAN+U by independent particles, moved to HSE06's gap, without excitons, local fields, phonons or spin–orbit coupling", "program": "dft", "known_error": "We have no test on magnets, and in our tests on 54 other crystals with direct gaps over 1.2 eV, it missed the refractive index measured below the gap by 3% on average."}, "notes": ["Spin–orbit coupling, which is left out, splits a partly filled f shell, and may change the gap and this spectrum markedly.", "The onsets share the error of HSE06's gap. We have no test on such magnets, and in our tests on 44 magnetic insulators of 3d metals HSE06 missed the measured gap by 0.7 eV on average.", "Coordinates of k are in the reciprocal axes of the conventional cell.", "The remaining notes are on the crystal's structure and ground state.", "In our tests on UO₂, CeO₂ and CeF₃, the gap in r²SCAN+U was about 1 to 3 eV too narrow (against the measured gaps in Chen and Kaltsoyannis, J. Phys. Chem. C 126, 11426, 2022; Lukens et al., Chemical Science, 2023; and Itoh et al., Journal of Luminescence, 2009).", "r²SCAN+U can choose the wrong magnetic order, or give one to a crystal that really has none."], "caution": "Some of these results are doubtful; see the notes after them.", "structure": {"cell": {"a": 6.248, "b": 6.667, "c": 8.771, "alpha": 90.06, "beta": 88.71, "gamma": 89.62}, "sites": [["Na", "1a", 0, 0, 0], ["Ce", "1b", 0, 0, 0.5], ["Sn", "2i", 0.4875, 0.5026, 0.7619], ["Cl", "2i", 0.2071, 0.8132, 0.253], ["Cl", "2i", 0.2575, 0.8771, 0.738], ["Cl", "2i", 0.2517, 0.338, 0.4597], ["Cl", "2i", 0.2757, 0.333, 0.04]], "relaxed_in": "r²SCAN+U (U = 1 eV on Ce)", "starting_structure": "a calculated one from the Alexandria database"}, "values": {"refractive_index_at_long_wavelengths": 1.78, "electronic_permittivity": 3.15, "refractive_index_at_589_nm": 1.81, "refractive_index_at_589_nm_by_polarisation": {"at 35° from a": 1.78, "at 44° from b": 1.81, "at 29° from c": 1.83}, "birefringence_at_long_wavelengths": 0.045, "birefringence_at_589_nm": 0.05, "abbe_number": 34, "onset_of_direct_absorption_at_1_per_μm_eV": 4.99, "onset_above_band_gap_eV": 0.91, "onset_of_direct_absorption_at_10_per_μm_eV": 5.91, "direct_absorption_at_589_nm_per_μm": 0, "efficiency_of_an_ideal_solar_cell_0.5_μm_thick_by_direct_absorption_percent": 0.0}, "ground_state": {"method": "r²SCAN+U", "program": "dft", "energy_above_hull_meV_per_atom": 51, "magnetic_order": "ferromagnetic", "kind_of_order_is_decided_in_this_method": false}, "notes_on_the_results": {"notes": ["Every transition is moved up by 2.16 eV, which makes the least direct gap 4.29 eV, as in HSE06. The band gap in HSE06 is 4.08 eV, and without a phonon or the flip of a spin nothing is absorbed between the two.", "The transition across r²SCAN+U's least direct gap, at the zone-boundary point k = (0.5, 0.5, 0.5), is forbidden or nearly so: its Kane energy 2|p|²/m is under 0.01 eV. The first transition at that point whose mean Kane energy is 1 eV or more lies 1.94 eV higher.", "Direct absorption that is under 1 per μm, but can still matter in a thick piece, begins at the least direct gap of 4.29 eV.", "Some polarisation reaches 1 per μm at 4.97 eV, and at 5.12 eV all of them do, a spread of 0.15 eV. The first polarisation lies at 48° from a and the last at 33° from c, 90° apart.", "Up to 11 eV, the mean ε₂, smoothed by 0.1 eV, has peaks of 3.8 at 7.2 eV and 5.0 at 8.5 eV.", "The shift exceeds the gap that it corrects, so the strength of the absorption near the edge is uncertain. Where that absorption is strong, the index is uncertain too, even at long wavelengths. In a magnet one shift for all transitions is crude, and those within an ion's own shell, which colour many such crystals, are missing. r²SCAN+U misplaces the f levels of Ce, so the transitions from or to them are unreliable.", "The remaining notes are on the crystal's structure and ground state.", "The magnetic order is undecided, since the lowest states are too close to rank with confidence."]}, "run_times": {"this_property": ["HSE06 single point with band energies (12 atoms, 24 k-points, bands at 5 k-points, spin-polarised): 6.6 min on 16 vCPUs (Intel Xeon).", "r²SCAN+U single point with independent-particle optics, 2 runs (12 atoms, 120 k-points, spin-polarised): 2.3 min (1 k-point for the optics, 36 empty bands) and 22 min (76 empty bands, k·p interpolation between the k-points) on 16 vCPUs (Intel Xeon).", "Together these used 8.4 vCPU-hours."]}}